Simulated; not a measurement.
{"series": "MoH2Cp2* → MoH2(cyclo[CCHCHCHCH])(Cp)* + H* (Cp is cyclopentadienyl, C5H5) on tetragonal MoSi₂(112)", "what_changes": "the layer that covers the face", "about": "These values are gathered from the members' own records, and the series may have further members that aren't given here. A pair of members is compared in the methods that have both. The methods disagree on it if two put it in opposite orders, each by more than any stated margin, and it's otherwise too close to tell if one is within that margin. Signs are counted likewise. A percentage is null where the mean size is within the margin. Agreement between methods doesn't show that they're right.", "quantities": [{"quantity": "the top above the free molecule, in eV", "methods_and_checks": ["Plane-wave PAW DFT. rev-vdW-DF2 made the structures and vibrations, from starts that learned potentials proposed, and r²SCAN+rVV10, optB88-vdW and RPBE are single points on those structures. optB88-vdW is close kin to rev-vdW-DF2, so their agreement shows little. RPBE has no dispersion, so it binds large fragments too weakly, to the slab and to each other. A star marks what is adsorbed. Energies are electronic, with no zero-point energy unless they say so. PET-MAD ran with D3 dispersion. A covered cell keeps its whole layer, and no barrier to getting through that is counted. Against 15 barriers of small molecules on Ru, Rh, Ir and NiAl, derived from measurements (three are those of functionals that match molecular beams, one of them RPBE), the mean absolute error was 0.41 eV (46% of the mean size) in rev-vdW-DF2, 0.50 (55%) in r²SCAN+rVV10, 0.35 (39%) in optB88-vdW and 0.16 (18%) in RPBE. On average rev-vdW-DF2 put the 7 from the gas 0.56 eV (77%) too low, the 5 splittings on the surface 0.29 eV (31%) too low and the 3 recombinations 0.28 eV (22%) too high. In rev-vdW-DF2, 29 differences between them of over 0.2 eV (0.87 on average) were 58% off, and 86% had the right sign. So rev-vdW-DF2 missed our pass mark (0.2 eV and 25%, with differences under 50% off and 85% right in sign). RPBE met it. Trends between faces are barely tested. No measured case had a halogen, a precursor or a large ligand, or was on Mo or a silicide. That check is of clean faces. Among spectators only two values were checked, water's binding among O on Ru and CO's barrier to burning among O on Rh (with 0.44 of a layer, against the measured 0.5), and the mean absolute error was 0.18 eV (20% of the mean size) in rev-vdW-DF2, 0.33 (37%) in r²SCAN+rVV10, 0.18 (21%) in optB88-vdW and 0.27 (30%) in RPBE. These are too few for a pass."], "members": [{"member": "none", "rev-vdW-DF2": -0.05, "r²SCAN+rVV10": -0.16, "optB88-vdW": -0.1, "RPBE": 1.51}, {"member": "(Cp)*, 5 in the cell, or 3.0 a nm² (Cp is cyclopentadienyl, C5H5)", "note": "Its own record lists doubts.", "rev-vdW-DF2": 0.35, "r²SCAN+rVV10": 0.16, "optB88-vdW": 0.24, "RPBE": 2.91}, {"member": "N(CH3)2*, 6 in the cell, or 3.6 a nm²", "note": "Its own record lists doubts.", "rev-vdW-DF2": 0.9, "r²SCAN+rVV10": 0.65, "optB88-vdW": 0.87, "RPBE": 4.01}, {"member": "CH3*, 8 in the cell, or 4.8 a nm²", "note": "Its own record lists doubts.", "r²SCAN+rVV10": 1.1, "optB88-vdW": 1.06, "RPBE": 3.61}, {"member": "I*, 8 in the cell, or 4.8 a nm²", "note": "Its own record lists doubts. ", "rev-vdW-DF2": 0.04, "r²SCAN+rVV10": -0.15, "optB88-vdW": 0.1, "RPBE": 3.08}, {"member": "Cl*, 10 in the cell, or 6.1 a nm²", "note": "Its own record lists doubts. ", "rev-vdW-DF2": 0.94, "r²SCAN+rVV10": 0.88, "optB88-vdW": 0.85, "RPBE": 3.91}, {"member": "H*, 12 in the cell, or 7.3 a nm²", "note": "Its own record lists doubts.", "rev-vdW-DF2": -0.3, "r²SCAN+rVV10": -0.39, "optB88-vdW": -0.17, "RPBE": 1.49}, {"member": "Si*, 26 in the cell, or 15.7 a nm²", "note": "Its own record lists doubts. ", "r²SCAN+rVV10": -0.91, "optB88-vdW": -1.19, "RPBE": 0.66}, {"member": "Mo*, 32 in the cell, or 19.4 a nm²", "note": "Its own record lists doubts.", "rev-vdW-DF2": -4.02, "r²SCAN+rVV10": -4.47, "optB88-vdW": -3.75, "RPBE": -1.53}]}]}